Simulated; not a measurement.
{"formula": "Tl2IrI2Br4", "space_group": "C2/m", "property": "one free layer's structure and bands, and the energy to peel it off the crystal", "method": {"name": "r²SCAN+rVV10", "program": "dft", "known_error": "Layers with moments or a Hubbard U are all but untested against measurement, and in our tests of r²SCAN+rVV10 on others its exfoliation energies lay within the wide scatter of measurements for three crystals and 35% under the one measurement for a fourth, and of gapless layers only graphene has been compared, whose work function it put 0.3 eV too low."}, "notes": ["The layer's values leave out spin–orbit coupling.", "The free layer keeps the order of spins that it has within the crystal, and no other was tried.", "Without a Hubbard U, r²SCAN can turn an insulating oxide or halide with moments into a metal, so the real layer may have a gap.", "The crystal's spins or orbitals distort it. The bulk structure given here averages that out, but the layer keeps it, and its strain and contacts are counted from the distorted crystal.", "The shortest contact between the crystal's layers is I–I.", "The layer was relaxed with about 14 Å of vacuum between its images, keeping its symmetry, and wasn't tested for distortions or unstable vibrations. Its cell is converged to about 0.3% by its stress, with any steps made between relaxations in fixed cells.", "The space group and the ground state are the bulk crystal's, as are the sizes of the errors in the later notes, though their warnings about the method hold for the layer too.", "The remaining notes are on the crystal's structure and ground state.", "The ground state's band edges weren't searched for again with spin–orbit coupling, so its gap with that may be too wide. The ground state's two gaps alone don't show whether spin–orbit coupling has inverted the bands.", "r²SCAN+rVV10 can choose the wrong magnetic order, or give one to a crystal that really has none."], "caution": "The crystal's structure or ground state is in some doubt; see the notes after the results.", "values": {"exfoliation_energy_meV_per_Å2": 19.3, "exfoliation_energy_meV_per_atom": 93, "layer_band_gap_eV": 0.0, "layer_states_at_fermi_level_per_eV_per_atom": 0.6, "layer_work_function_eV": 5.85, "layer_magnetic_order": "antiferromagnetic", "layer_thickness_between_outermost_nuclei_Å": 4.25, "layer_strain_when_freed_percent": {"least": -1.1, "greatest": 1.3}, "layer_spacing_in_the_crystal_Å": 6.46, "shortest_contact_between_layers_Å": 3.34}, "structure": {"free_layer": {"layer_group_in_its_standard_setting": "p-1", "cell": {"a": 6.957, "b": 25.055, "gamma": 91.41}, "columns": ["element", "x", "y", "height_Å", "moment_within_its_sphere_μB"], "atoms": [["Tl", 0.7138, 0.0336, -1.466, -0.01], ["Tl", 0.7138, 0.5336, -1.466, 0.01], ["Tl", 0.216, 0.2838, -1.456, 0.0], ["Tl", 0.216, 0.7838, -1.456, 0.0], ["Tl", 0.784, 0.2162, 1.456, 0.0], ["Tl", 0.784, 0.7162, 1.456, 0.0], ["Tl", 0.2862, 0.4664, 1.466, 0.01], ["Tl", 0.2862, 0.9664, 1.466, -0.01], ["Ir", 0.7504, 0.3754, -0.001, 0.37], ["Ir", 0.7504, 0.8753, -0.001, -0.37], ["Ir", 0.2496, 0.1246, 0.001, -0.37], ["Ir", 0.2496, 0.6247, 0.001, 0.37], ["I", 0.9483, 0.4078, -2.124, 0.08], ["I", 0.9483, 0.9078, -2.124, -0.08], ["I", 0.4486, 0.1573, -2.119, -0.07], ["I", 0.4486, 0.6573, -2.119, 0.07], ["I", 0.5514, 0.3427, 2.119, 0.07], ["I", 0.5514, 0.8427, 2.119, -0.07], ["I", 0.0517, 0.0922, 2.124, -0.08], ["I", 0.0517, 0.5922, 2.124, 0.08], ["Br", 0.4536, 0.407, -1.108, 0.03], ["Br", 0.4536, 0.9071, -1.108, -0.03], ["Br", 0.2037, 0.0361, -1.106, -0.02], ["Br", 0.2037, 0.5361, -1.106, 0.02], ["Br", 0.7032, 0.2866, -1.105, 0.0], ["Br", 0.7032, 0.7866, -1.105, 0.0], ["Br", 0.9528, 0.1564, -1.104, -0.03], ["Br", 0.9528, 0.6564, -1.104, 0.03], ["Br", 0.0472, 0.3436, 1.104, 0.03], ["Br", 0.0472, 0.8436, 1.104, -0.03], ["Br", 0.2968, 0.2134, 1.105, 0.0], ["Br", 0.2968, 0.7134, 1.105, 0.0], ["Br", 0.7963, 0.4639, 1.106, 0.02], ["Br", 0.7963, 0.9639, 1.106, -0.02], ["Br", 0.5464, 0.093, 1.108, -0.03], ["Br", 0.5464, 0.5929, 1.108, 0.03]], "relaxed_in": "r²SCAN+rVV10"}, "bulk_crystal": {"cell": {"a": 11.938, "b": 7.286, "c": 6.504, "beta": 96.29}, "sites": [["Tl", "4i", 0.3717, 0, 0.2473], ["Ir", "2a", 0, 0, 0], ["I", "4i", 0.1131, 0, 0.6759], ["Br", "8j", 0.1252, 0.2463, 0.1672]], "relaxed_in": "r²SCAN+rVV10", "starting_structure": "a calculated one from the Alexandria database"}}, "ground_state": {"method": "r²SCAN+rVV10", "program": "dft", "energy_above_hull_meV_per_atom": 47, "magnetic_order": "antiferromagnetic"}, "notes_on_the_results": {"notes": ["The cell given is the layer's magnetic one, with 2 times the area of its chemical cell.", "The remaining notes are on the crystal's structure and ground state.", "In its magnetic order, a distortion strains the crystal by up to 0.3% and shifts atoms by up to 0.02 Å, which is averaged out in the structure that is given.", "In r²SCAN+rVV10, a gap as narrow as this crystal's is often half the real one, or less."]}, "run_times": {"this_property": ["r²SCAN+rVV10 single point, 14 runs (36 atoms, spin-polarised): from 62 s (10 k-points, cell with vacuum) to 3.0 min (60 k-points) on 16 vCPUs (Intel Xeon), summing to 24 min.", "r²SCAN+rVV10 relaxation in a fixed cell, 7 runs (36 atoms, 10 k-points, spin-polarised, cell with vacuum): from 65 s (4 steps) to 2.9 min (6 steps) on 16 vCPUs (Intel Xeon), summing to 11 min.", "r²SCAN+rVV10 single point with band energies (36 atoms, 24 k-points, bands at 58 k-points, spin-polarised, cell with vacuum): 5.6 min on 16 vCPUs (Intel Xeon).", "Together these used 11 vCPU-hours."]}}